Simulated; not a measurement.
{"formula": "K2CrBr4", "space_group": "P4/mmm", "property": "relaxed structure and formation energy", "method": {"name": "r²SCAN+U+rVV10 (U = 1 eV on Cr)", "program": "dft", "known_error": "On oxides and halides with a U in our tests, it missed measured formation enthalpies by 0.03 eV per atom and volumes by 2% on average. Its competing phases and elements may have used any of our builds. Put on one zero, their energies agreed within 0.13 meV per atom in nine of ten, but about one magnetic run in fifty ended in another state."}, "notes": ["A learned potential took the relaxation's first steps, and DFT finished it. No distortion of lower symmetry was looked for, except any that an order of spins or orbitals brings, so the crystal may be unstable against one.", "The hull is built from a list of measured and predicted phases of these elements, in the same method. Most of those were relaxed by a learned potential and then loosely by DFT, which in a few left the potential's cell as it was.", "The energies of the metals with a U, and of O₂, F₂ and Cl₂, each have a shift that is fitted to measured formation enthalpies.", "The formation energy is relative to bcc K, Cr's fitted energy and solid Br₂.", "Our list of phases has no other structure of this formula, so none was compared.", "Its gap is called direct or indirect in the zone of the magnetic cell, which is twice as large as the crystal's primitive cell and folds its bands.", "In our tests on five chlorides and bromides, the gap in r²SCAN with a U was up to 1.5 eV too narrow.", "r²SCAN+U+rVV10 can choose the wrong magnetic order, or give one to a crystal that really has none."], "caution": "Some of these results are doubtful; see the notes after them.", "values": {"formation_energy_eV_per_atom": -1.523, "energy_above_hull_meV_per_atom": 29, "band_gap_eV": 2.8, "gap_is_direct": true, "least_direct_gap_eV": 2.8, "density_g_per_cm3": 3.19, "volume_Å3_per_atom": 33.48, "magnetic_order": "antiferromagnetic", "kind_of_order_is_decided_in_this_method": true, "net_moment_μB_per_formula_unit": 0.0, "dimensions_of_bonding": 3, "is_polar": false, "nearest_neighbours_Å": {"Cr–Br": 2.51, "K–Br": 3.37}, "neighbours": {"K": "8 Br at 3.37 Å [KBr₈ cube]", "Cr": "4 Br at 2.51 Å [CrBr₄ square]", "Br": "1 Cr at 2.51 Å and 4 K at 3.37 Å"}, "lowest_mixture_of_other_formulas": [{"formula": "KCrBr3", "space_group": "Pnma", "share_of_atoms": 0.714, "formation_energy_eV_per_atom": -1.38, "structure_is_by_analogy": true}, {"formula": "KBr", "space_group": "Fm-3m", "share_of_atoms": 0.286, "formation_energy_eV_per_atom": -1.979, "structure_is_from": "the Materials Project"}], "energy_above_that_mixture_meV_per_atom": 29}, "structure": {"cell": {"a": 7.514, "c": 4.151}, "sites": [["K", "2e", 0, 0.5, 0.5], ["Cr", "1a", 0, 0, 0], ["Br", "4j", 0.2361, 0.2361, 0]], "relaxed_in": "r²SCAN+U+rVV10 (U = 1 eV on Cr)", "before_relaxation": {"source": "a calculated one, made by putting other elements into a structure from the Materials Project or the Crystallography Open Database and relaxing it with the learned potential PET-OMat", "space_group": "P4/mmm", "cell": {"a": 7.704, "c": 4.363}, "sites": [["K", "2e", 0, 0.5, 0.5], ["Cr", "1a", 0, 0, 0], ["Br", "4j", 0.2303, 0.2303, 0]]}}, "notes_on_the_results": {"notes": ["Occupations of the d shells' natural orbitals, out of 1 for each spin, with U = 1 eV on Cr: Cr, majority 0.99 × 3, 0.95, 0.36 and minority 0.20, 0.06, 0.04 × 3.", "The electrons with a U may settle in several states, and this is the lowest that a search found in this cell."]}, "run_times": {"relaxation_and_ground_state": ["r²SCAN+U+rVV10 single point, 15 runs (spin-polarised): from 11 s (7 atoms, 54 k-points) to 26 s (7 atoms, 160 k-points) on 4 vCPUs (Intel Xeon), summing to 4.5 min.", "r²SCAN+U+rVV10 single point (14 atoms, 96 k-points, spin-polarised): 10 s on 16 vCPUs (Intel Xeon).", "r²SCAN+U+rVV10 search for the lowest filling of the orbitals, 2 runs (spin-polarised, light settings): 17 s (7 atoms, 12 k-points) and 29 s (14 atoms, 2×2×2 k-mesh) on 4 vCPUs (Intel Xeon).", "r²SCAN+U+rVV10 relaxation (7 atoms, 54 k-points, spin-polarised, 6 steps): 43 s on 4 vCPUs (Intel Xeon).", "r²SCAN+U+rVV10 single point with band energies, 2 runs (14 atoms, 96 k-points, spin-polarised): 12 s (bands at 18 k-points) and 22 s (bands at 38 k-points) on 16 vCPUs (Intel Xeon).", "Together these used 36 vCPU-minutes."]}}